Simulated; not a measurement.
{"formula": "Ba6RhPd2Au", "space_group": "R3", "property": "magnetic moments under pressure", "method": {"name": "r²SCAN, from cells of slightly less and more volume with the shape and atoms relaxed, at 0 K", "program": "dft", "known_error": "In our tests of r²SCAN on three strongly magnetic metals, the net moment's fall with pressure was within 12% of the measured one in two of them, but three times too small in YFe₂, and in 29 crystals whose d ln m/d ln V was 1 or more, another meta-GGA found no magnetic order in half, and typically differed by a factor of two in the rest."}, "notes": ["The values leave out spin–orbit coupling."], "caution": "Some of these results are doubtful; see the notes after them.", "structure": {"cell": {"a": 7.859, "c": 22.404}, "sites": [["Ba", "9b", 0.003, 0.3268, 0], ["Ba", "9b", 0.0081, 0.693, 0.8398], ["Rh", "3a", 0, 0, 0.9219], ["Pd", "3a", 0, 0, 0.2535], ["Pd", "3a", 0, 0, 0.7474], ["Au", "3a", 0, 0, 0.4233]], "relaxed_in": "r²SCAN", "starting_structure": "a calculated one from the Alexandria database"}, "values": {"log_moment_slope_with_log_volume": -3.09, "hydrostatic_bulk_modulus_GPa": 21.0}, "ground_state": {"method": "r²SCAN", "program": "dft", "energy_above_hull_meV_per_atom": 43, "magnetic_order": "ferromagnetic", "kind_of_order_is_decided_in_this_method": false}, "notes_on_the_results": {"notes": ["With 2% less and more volume (steps of 0.02 in ln V), and the shape and atoms relaxed, in the same magnetic order, the pressure changes by +0.42 and −0.42 GPa, which is a bulk modulus of 21.0 GPa. Each 1% of volume changes a by 0.30% and c by 0.40%.", "The integral of the spin density's size, which is 0.07 μB per atom, changes by +7.48% when squeezed and by −4.88% when stretched, so d ln m/d ln V is −3.09. The net moment changes by +0.008 and −0.005 μB per formula unit.", "Its elastic constants didn't settle whether the structure is mechanically stable, and these results are for it with its symmetry kept.", "The remaining notes are on the crystal's structure and ground state.", "The magnetic order is undecided, since no order with opposed spins was tried. DFT often gives a metal weak moments that the real one lacks, so this one's may not be real."]}, "run_times": {"this_property": ["r²SCAN relaxation in a fixed cell, 7 runs (10 atoms, 245 k-points, spin-polarised): from 66 s (1 step) to 3.4 min (4 steps) on 16 vCPUs (Intel Xeon), summing to 15 min."]}}